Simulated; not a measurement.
{"formula": "ZrGeSe3S", "space_group": "Cmc2_1", "property": "refractive index and optical absorption", "method": {"name": "r²SCAN+rVV10 by independent particles, moved to HSE06's gap, without excitons, local fields, phonons or spin–orbit coupling", "program": "dft", "known_error": "In our tests on 54 crystals with direct gaps over 1.2 eV, it missed the refractive index measured below the gap by 3% on average, while Abbe numbers were about a quarter too high, and absorption near the edge was often only half the measured."}, "notes": ["Local fields would lower the index and the absorption most for light polarised perpendicular to its layers. In our tests on four layered semiconductors, that index less the one within the layers was 0.2 to 0.6 too high, so a large birefringence may be half the real one, and a small one many times too small or of the wrong sign.", "The onsets share the error of HSE06's gap. In our tests on 150 semiconductors to which it gave 1 to 4 eV, HSE06 missed the measured gap by 0.3 eV on average, and was up to about 1 eV too narrow in ionic ones.", "Coordinates of k are in the reciprocal axes of the conventional cell."], "caution": "The crystal's structure or ground state is in some doubt; see the notes after the results.", "structure": {"cell": {"a": 3.7, "b": 14.891, "c": 10.46}, "sites": [["Zr", "4a", 0, 0.1506, 0], ["Ge", "4a", 0, 0.2769, 0.2042], ["Se", "4a", 0, 0.1158, 0.7324], ["Se", "4a", 0, 0.2228, 0.4255], ["Se", "4a", 0, 0.4842, 0.4804], ["S", "4a", 0, 0.4042, 0.6603]], "relaxed_in": "r²SCAN+rVV10", "starting_structure": "a calculated one from the Open Quantum Materials Database"}, "values": {"refractive_index_at_long_wavelengths": 2.96, "electronic_permittivity": 8.76, "refractive_index_at_589_nm": 3.44, "refractive_index_at_589_nm_by_polarisation": {"along a": 3.77, "along b": 3.04, "along c": 3.49}, "birefringence_at_long_wavelengths": 0.25, "birefringence_at_589_nm": 0.737, "abbe_number": null, "onset_of_direct_absorption_at_1_per_μm_eV": 1.67, "onset_above_band_gap_eV": 0.4, "onset_of_direct_absorption_at_10_per_μm_eV": 2.2, "direct_absorption_at_589_nm_per_μm": 9.1, "efficiency_of_an_ideal_solar_cell_0.5_μm_thick_by_direct_absorption_percent": 21.4}, "ground_state": {"method": "r²SCAN+rVV10", "program": "dft", "energy_above_hull_meV_per_atom": 52, "magnetic_order": "none"}, "notes_on_the_results": {"notes": ["Every transition is moved up by 0.42 eV, which makes the least direct gap 1.34 eV, as in HSE06. The band gap in HSE06 is 1.27 eV, and without phonons nothing is absorbed between the two.", "The transition across r²SCAN+rVV10's least direct gap, at the zone-boundary point k = (0, 1, 0), is forbidden or nearly so: its Kane energy 2|p|²/m is under 0.01 eV. The first transition at that point whose mean Kane energy is 1 eV or more lies 0.64 eV higher.", "Direct absorption that is under 1 per μm, but can still matter in a thick piece, begins at the least direct gap of 1.34 eV.", "Some polarisation reaches 1 per μm at 1.56 eV, and at 1.91 eV all of them do, a spread of 0.35 eV. By axis, it is first reached at 1.91 eV along a, 1.81 eV along b and 1.56 eV along c.", "Up to 8 eV, the mean ε₂, smoothed, has peaks of 12 at 4.1 eV and 12 at 5.9 eV.", "Light of 589 nm lies above the direct gap, so the index there is the real part of a complex one, which we haven't tested and which can change fast with the wavelength. The mean index doesn't rise from 656 nm to 486, where it is 3.44 and 3.31, so it has no Abbe number.", "Sunlight (AM1.5G) offers 36.7 mA/cm² above the band gap of 1.27 eV, of which a film 500 nm thick on a mirror, with no reflection at its front, absorbs 24.2. With only the radiative loss of a perfect absorber with that gap, a film's efficiency would be 21.4%.", "The remaining notes are on the crystal's structure and ground state.", "At its size, the gap in r²SCAN+rVV10 is typically 20 to 40% too narrow, by our tests, and can be under half the real one."]}, "run_times": {"this_property": ["HSE06 single point with band energies (12 atoms, 81 k-points, bands at 2 k-points): 1.7 min on 16 vCPUs (AMD EPYC).", "r²SCAN+rVV10 single point with independent-particle optics, 2 runs (12 atoms, 120 k-points): 42 s (1 k-point for the optics, 29 empty bands) and 8.8 min (64 empty bands) on 4 vCPUs (AMD EPYC).", "Together these used 65 vCPU-minutes."]}}